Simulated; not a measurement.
{"formula": "Ce2CuSbS5", "space_group": "Ima2", "property": "electric field gradients and quadrupole couplings", "method": {"name": "r²SCAN", "program": "dft", "known_error": "In our tests on 74 crystals, none a known magnet or with a U, 83 quadrupole couplings lay typically 10% from the measured ones, but small ones can be far off, and in four salts with nearly degenerate d orbitals Fe's Mössbauer splittings were mostly 1.6 to 3 times too large."}, "notes": ["The gradients are for atoms at rest. Vzz is the tensor's principal value of largest size. A coupling is the size of eQVzz/h, for the isotope's tabulated quadrupole moment Q (Stone, IAEA, INDC(NDS)-0833, 2021). A site's number counts its element's sites in the structure's order.", "Spin–orbit coupling is left out, which can move the gradients at and beside Ce and Sb. In our tests it moved some heavy elements' by next to nothing, and Bi's in Bi₂Se₃ by over half.", "The remaining notes are on the crystal's structure and ground state.", "r²SCAN leaves the 4f electron of trivalent Ce at the Fermi level, which can make an insulator a metal. A partly filled 4f shell has several states in r²SCAN, and a calculation can end in one that is up to 0.1 eV per atom above the lowest.", "Beside the open 4f shell of trivalent Ce, Eu or Yb, the gap in r²SCAN usually opens at the 4f levels, and was 4 to 8 times too narrow in our tests on five oxides.", "r²SCAN can choose the wrong magnetic order, or give one to a crystal that really has none."], "caution": "The crystal's structure or ground state is in some doubt; see the notes after the results.", "structure": {"cell": {"a": 13.255, "b": 7.535, "c": 7.65}, "sites": [["Ce", "4a", 0, 0, 0], ["Ce", "4b", 0.25, 0.139, 0.3849], ["Cu", "4a", 0, 0, 0.5339], ["Sb", "4b", 0.25, 0.6759, 0.2178], ["S", "4b", 0.25, 0.5094, 0.498], ["S", "8c", 0.1052, 0.1828, 0.6703], ["S", "8c", 0.1015, 0.6572, 0.8304]], "relaxed_in": "r²SCAN", "starting_structure": "a measured one from the Crystallography Open Database"}, "values": {"sites": {"Ce1": {"Vzz_1e21_V_per_m2": null}, "Ce2": {"Vzz_1e21_V_per_m2": null}, "Cu": {"Vzz_1e21_V_per_m2": -4.29, "asymmetry": 0.06, "Vzz_axis": "at 28° to its shortest bond (to S)", "isotope": "63Cu", "quadrupole_coupling_size_MHz": 22.8, "highest_NQR_line_MHz": 11.4}, "Sb": {"Vzz_1e21_V_per_m2": -23.1, "asymmetry": 0.2, "isotope": "121Sb", "quadrupole_coupling_size_MHz": 303, "highest_NQR_line_MHz": 90.2}, "S1": {"Vzz_1e21_V_per_m2": 8.43, "asymmetry": 0.31, "isotope": "33S", "quadrupole_coupling_size_MHz": 14.2, "highest_NQR_line_MHz": 7.19}, "S2": {"Vzz_1e21_V_per_m2": 1.96, "asymmetry": 0.67, "isotope": "33S", "quadrupole_coupling_size_MHz": 3.28, "highest_NQR_line_MHz": 1.76}, "S3": {"Vzz_1e21_V_per_m2": 12.4, "asymmetry": 0.11, "isotope": "33S", "quadrupole_coupling_size_MHz": 20.8, "highest_NQR_line_MHz": 10.4}}}, "ground_state": {"method": "r²SCAN", "program": "dft", "energy_above_hull_meV_per_atom": 29, "magnetic_order": "antiferromagnetic"}, "notes_on_the_results": {"notes": ["In 10²¹ V/m², Vzz comes out as +3.7 (asymmetry 0.21) at Ce1 and −2.51 (asymmetry 0.33) at Ce2. That isn't given as a value, since the f shell may be partly filled, and this calculation can't be relied on for which of its orbitals are filled.", "Among the atoms of Cu, Vzz lies along 2 different directions.", "The gradients are those of the magnetic state, whose order, uneven filling of the orbitals or slight distortion can give a site a gradient or an asymmetry that the structure's symmetry forbids. Where it makes a site's atoms differ, the largest is given. Vzz runs from −2.51 to −2.41 at Ce2. An NQR line leaves out the hyperfine field of that order, which would split it.", "The remaining notes are on the crystal's structure and ground state.", "The ground state's band edges weren't searched for again with spin–orbit coupling, so its gap with that may be too wide."]}, "run_times": {"this_property": ["r²SCAN single point with electric field gradients (36 atoms, 64 k-points, spin-polarised): 84 min on 16 vCPUs (AMD EPYC).", "r²SCAN single point with electric field gradients (36 atoms, 64 k-points, spin-polarised): 67 min on 32 vCPUs (AMD EPYC).", "r²SCAN single point with electric field gradients, with its SCF unconverged, 2 runs (36 atoms, 64 k-points, spin-polarised): 41 min each on 16 vCPUs (AMD EPYC).", "r²SCAN single point (36 atoms, 64 k-points, spin-polarised): 72 min on 16 vCPUs (AMD EPYC).", "Together these used 99 vCPU-hours."]}}